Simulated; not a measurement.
{"formula": "Pa2BeSi3", "space_group": "Pmm2", "property": "band gap", "method": {"name": "HSE06, without phonons or spin–orbit coupling", "program": "dft", "known_error": "In our tests HSE06 closed several narrow gaps, of up to 0.3 eV, and an optical one of 0.75 eV. A zero can also be false where the real crystal has a lower symmetry."}, "notes": ["The remaining notes are on the crystal's structure and ground state.", "Few compounds of Pa have been made, so a missing competing phase is likelier than usual.", "DFT can miss strong correlation in the 5f bands of protactinium, so the real states at the Fermi level may be quite different."], "values": {"band_gap_eV": 0.0, "band_gap_with_spin_orbit_eV": null}, "structure": {"cell": {"a": 3.893, "b": 4.071, "c": 6.738}, "sites": [["Pa", "1a", 0, 0, 0], ["Pa", "1c", 0.5, 0, 0.4981], ["Be", "1b", 0, 0.5, 0.6711], ["Si", "1b", 0, 0.5, 0.3506], ["Si", "1d", 0.5, 0.5, 0.1629], ["Si", "1d", 0.5, 0.5, 0.8172]], "relaxed_in": "r²SCAN", "starting_structure": "a calculated one from the Open Quantum Materials Database"}, "ground_state": {"method": "r²SCAN", "program": "dft", "energy_above_hull_meV_per_atom": 4, "band_gap_eV": 0.0, "band_gap_with_spin_orbit_eV": 0.0, "magnetic_order": "none"}, "notes_on_the_results": {"notes": ["HSE06 with spin–orbit coupling wasn't run, since so plain a metal would have no gap with it either."]}, "run_times": {"this_property": ["HSE06 single point with band energies (6 atoms, 128 k-points, bands at 7 k-points): 82 s on 16 vCPUs (Intel Xeon)."]}}